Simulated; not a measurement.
{"subject": "A step of wet etching: the Si–H bond of SiH–H on an edge of a ten-atom cage cut from silicon and capped with H, as on a (100) face, attacked in water by H₂O₂ with NH₃, as an oxidant, with 3 further water molecules", "context": "The cluster is a free molecule that stands for one site of silicon, with no lattice to hold it. The etchant is met in the SC-1 clean. Clusters and etchants are crossed systematically, so this needn't be a workable etch, and one step's rate isn't a film's etch rate.", "cluster_smiles": "[SiH2]1[SiH]2[SiH2][SiH]3[SiH2][SiH]1[SiH2][SiH]([SiH2]2)[SiH:1]3[H:2]", "etchant_smiles": "[OH:3][OH:4].N", "numbered_atoms": "1 is the centre, 2 leaves it, and 3 or an atom like it attacks, and parts from 4. Protons on N, O, S and halogens are free to move, so the names are of the starting forms.", "total_charge": 0, "method": {"search": "A learned potential (OrbMol-v2), with a correction for the solvent that we fitted to DFT, searched at random for the complexes, intermediates and saddles, with protons passing directly or by way of the other molecules. It kept only paths on which the named etchant breaks the named bond, though a water may bind the centre too, and which leave the cluster's other bonds whole. So an attack by another of the molecules, on another bond or on a capping group may be faster. Most of that search ran on a quicker network that we taught to copy the potential, which then refined the lowest. All structures are closed shells, so no path by way of radicals, or of the solid's own electrons and holes, was searched.", "structures_and_vibrations": "B3LYP-D4 in PySCF, in a C-PCM continuum of water with SMD's radii (but at least 2 Å for metals), then converged the lowest candidates, followed each saddle downhill to both its ends by relaxations in short steps, and gave the vibrations, by differences of its forces. Its basis is def2-SVP on H to F, and def2-TZVP on heavier atoms without the main groups' f functions, with diffuse functions on N, chalcogens and halogens. Every structure, vibration and energy here is from DFT or beyond. ", "energies": "Final energies are single points by PySCF, in the def2-TZVPD basis with density fitting, in SMD's continuum of water at 25 °C, with SMD18's radii for Br and I and at least 2 Å for each metal. Elements past Kr have def2's scalar-relativistic core potentials, and there is no other relativity, no spin–orbit coupling and no counterpoise correction. The second continuum is C-PCM, with 1.2 times the van der Waals radii (1.32 Å for H, and at least 2.4 Å for metals) and no surface tensions. The values in a vacuum are on the same structures. There most ions with two or more negative charges don't bind their last electrons, which only the basis holds in. CCSD(T) is a composite estimate of its basis limit in a vacuum, with ωB97M-V's solvation energy added: Hartree–Fock in quadruple zeta, MP2's correlation extrapolated from triple and quadruple zeta (both by PySCF), and Psi4's DLPNO-CCSD(T) less its local MP2 in triple zeta, with its normal cut-offs, but for a tight one on pairs and looser ones on triples. The bases are jun-cc-pV(n+d)Z for H, B to F and Al to Cl, cc-pwCVnZ for the d block, and aug-cc-pwCVnZ less its highest diffuse shell for the heavier p block, with core potentials from Cu on. The d block's outer cores and the heavier p block's d shells are correlated, and other cores are frozen. On 14 small reactions of ours, the local approximation was 0.014 eV (0.6% of their mean size) from canonical CCSD(T) on average, and at most 0.04 eV (3%), and bound every complex a little too weakly.", "charges_and_bond_orders": "Charges, Wiberg's bond orders (both in intrinsic atomic orbitals) and frontier levels are ωB97M-V's in SMD. Atoms are numbered by their lines in that point's own structure, and angles are in degrees.", "free_energies": "A free energy adds to each method's energy the zero-point and thermal terms of a rigid rotor and harmonic oscillator, with Grimme's free-rotor entropy for soft modes, at 1 mol/L. Each state is the lowest arrangement that was found for it, with no symmetry number or entropy of conformers, so values are for one bond. Changes of conformer and of hydrogen bonds, the moves of protons away from an intermediate's centre or within the reactants' and products' complexes, and a metal's uptake of water are all taken to be fast.", "barriers_and_rates": "The barrier is the largest rise in free energy along the path, from the separate reactants, their complex, or any intermediate that is reached before that rise's top. B3LYP-D4, with estimated thermal terms, judges which minima off the path are so reached. But where such a minimum seemed deep enough to raise the barrier, and its way in lay within about 30 kJ/mol of that top, ωB97M-V at 25 °C settles it for all methods. Every method's barrier is along the path that is lowest by ωB97M-V, which needn't be its own lowest. Rates are Eyring's, with no tunnelling or recrossing. The continuum is that of pure water at 25 °C at every temperature, which is a rough stand-in for a hot or concentrated bath, and its own entropy is counted in the energy. Bringing molecules together costs a gas's entropy here, so a barrier from the separate reactants probably grows too fast with temperature, by roughly 15 kJ/mol in 100 K, and these rates give no reliable activation energy."}, "known_errors": "These calculations missed their check against measurements, in every method. On 31 measured rates of molecules in water, ωB97M-V's barriers are 13 kJ/mol (17%) off on average, which is over a hundredfold in rate. It orders 49 of 53 clearly different pairs of molecules' rates rightly, but its differences are about as far off as the measured ones are large. Against 19 etch rates of Si, Ge and their compounds, each taken as one site's barrier, it's 27 kJ/mol (30%) off, and orders only 16 of 21 clear pairs rightly, so it doesn't predict selectivities. Its 22 activation energies are 30 kJ/mol (51%) too low on average. No molecule tested an oxidation, fluoride's attack on Si, or any bond of Si or Ge but Si–O, and nothing tested HfO₂, ZrO₂, a low-k film or any III–V compound but AlN. For Si–Si and Si–H bonds, ωB97M-V's barriers are 4 kJ/mol (5%) off on average against five etch rates of silicon, in baths with no oxidant. In our oxidations by peroxides, ωB97M-V is on average 14 kJ/mol (about 12% of the barrier) above CCSD(T) at 100 highest saddles whose O–O is over 1.7 Å, by up to 49, but on average level with it at 292 shorter ones. So a barrier with a long O–O is probably too high, and its choice between two mechanisms with unlike O–O lengths is unreliable. The products' complex is the lowest oxidised form that was found, which may lie further steps beyond the last saddle. In our own tests, three new searches in place of the one, with an earlier and less thorough way of following them up, moved 102 barriers by 4 kJ/mol (6%) on average, 13 of them by over 10, and by at most 26. Converging and vibrating the structures again in a triple-zeta basis on every atom moved 21 smaller cases' barriers by 1.2 kJ/mol (1.4%) on average, and by at most 4. The forces leave out the grid's response. Adding it, on a finer grid, moved 34 structures' free energies by 0.3 kJ/mol on average (0.4% of a typical barrier), and by at most 3.", "separate_reactants": {"about": "The zero of every level is the cluster alone at 1 mol/L, and the etchant together with its waters at 1 mol/L, each in the continuum. That leaves out the coming together of NH₃ and H₂O₂ from a dilute bath, whose free energy is +3 kJ/mol by ωB97M-V at 1 mol/L, from three waters round each.", "cluster": {"centre": "Si10", "centre's_charge": 0.24, "centre's_neighbours": [{"atoms": "Si10–H25", "group": "H, which leaves", "length_ang": 1.49, "bond_order": 0.96, "charge": -0.1}, {"atoms": "Si10–Si4", "group": "SiH(Si)(Si)", "length_ang": 2.348, "bond_order": 0.99, "charge": 0.03, "angle_from_the_leaving_atom": 110}, {"atoms": "Si10–Si8", "group": "SiH(Si)(Si)", "length_ang": 2.347, "bond_order": 0.99, "charge": 0.03, "angle_from_the_leaving_atom": 110}, {"atoms": "Si10–H26", "group": "H", "length_ang": 1.49, "bond_order": 0.96, "charge": -0.1, "angle_from_the_leaving_atom": 108}], "highest_filled_eV": -9.508, "lowest_empty_eV": 0.382}, "etchant_with_its_waters": {"molecules": "H₂O₂ + NH₃ + 3 H₂O", "highest_filled_eV": -10.094}}, "mechanism": "oxidation in several steps", "lowest_path_found": [{"point": "the reactants' complex", "molecules": "Si₁₀H₁₆ + H₂O₂ + NH₃ + 3 H₂O", "free_energy_at_25_C_kJ_per_mol": {"ωB97M-V": 30.0, "PBE0-D3(BJ)": 28.6, "r²SCAN-D4": 31.2, "LC-ωPBE-D3(BJ)": 27.6, "ωB97M-V in C-PCM": 40.3}, "energy_without_thermal_terms_by_ωB97M-V_kJ_per_mol": -28.7, "centre": "Si10", "centre's_charge": 0.23, "centre's_neighbours": [{"atoms": "Si10–H11", "group": "H, which leaves", "length_ang": 1.489, "bond_order": 0.96, "charge": -0.1}, {"atoms": "Si10–Si4", "group": "SiH(Si)(Si)", "length_ang": 2.347, "bond_order": 0.99, "charge": 0.02, "angle_from_the_leaving_atom": 110}, {"atoms": "Si10–Si8", "group": "SiH(Si)(Si)", "length_ang": 2.347, "bond_order": 0.99, "charge": 0.04, "angle_from_the_leaving_atom": 110}, {"atoms": "Si10–H32", "group": "H", "length_ang": 1.49, "bond_order": 0.96, "charge": -0.1, "angle_from_the_leaving_atom": 108}]}, {"point": "saddle 1", "what": "Between the two ends of its descents, Si10–O13 forms.", "unstable_mode_per_cm": "67i", "that_mode_mostly_changes": ["Si10–O13"], "free_energy_at_25_C_kJ_per_mol": {"ωB97M-V": 65.5, "PBE0-D3(BJ)": 63.2, "r²SCAN-D4": 60.5, "LC-ωPBE-D3(BJ)": 66.1}, "energy_without_thermal_terms_by_ωB97M-V_kJ_per_mol": 3.5, "centre": "Si10", "centre's_charge": 0.34, "centre's_neighbours": [{"atoms": "Si10–H11", "group": "H, which leaves", "length_ang": 1.482, "bond_order": 0.93, "charge": -0.13}, {"atoms": "Si10–Si4", "group": "SiH(Si)(Si)", "length_ang": 2.343, "bond_order": 0.98, "charge": 0.04, "angle_from_the_leaving_atom": 117}, {"atoms": "Si10–Si8", "group": "SiH(Si)(Si)", "length_ang": 2.386, "bond_order": 0.91, "charge": -0.02, "angle_from_the_leaving_atom": 98}, {"atoms": "Si10–O13", "group": "O(O)", "length_ang": 2.478, "bond_order": 0.12, "charge": -0.53, "hydrogen_bonds_accepted": 2, "angle_from_the_leaving_atom": 70}, {"atoms": "Si10–H32", "group": "H", "length_ang": 1.484, "bond_order": 0.95, "charge": -0.11, "angle_from_the_leaving_atom": 115}]}, {"point": "intermediate 1", "what": "an adduct", "molecules": "Si₁₀H₁₇O₂⁻ + NH₄⁺ + 3 H₂O", "free_energy_at_25_C_kJ_per_mol": {"ωB97M-V": 48.5, "PBE0-D3(BJ)": 50.4, "r²SCAN-D4": 42.8, "LC-ωPBE-D3(BJ)": 59.9, "ωB97M-V in C-PCM": 53.8}, "energy_without_thermal_terms_by_ωB97M-V_kJ_per_mol": -18.5, "centre": "Si10", "centre's_charge": 0.53, "centre's_neighbours": [{"atoms": "Si10–H11", "group": "H, which leaves", "length_ang": 1.493, "bond_order": 0.9, "charge": -0.16}, {"atoms": "Si10–Si4", "group": "SiH(Si)(Si)", "length_ang": 2.503, "bond_order": 0.74, "charge": -0.1, "angle_from_the_leaving_atom": 90}, {"atoms": "Si10–Si8", "group": "SiH(Si)(Si)", "length_ang": 2.37, "bond_order": 0.91, "charge": -0.02, "angle_from_the_leaving_atom": 121}, {"atoms": "Si10–O12", "group": "O(O)", "length_ang": 1.912, "bond_order": 0.36, "charge": -0.53, "hydrogen_bonds_accepted": 2, "angle_from_the_leaving_atom": 90}, {"atoms": "Si10–H32", "group": "H", "length_ang": 1.495, "bond_order": 0.9, "charge": -0.17, "angle_from_the_leaving_atom": 117}]}, {"point": "saddle 2", "what": "Between the two ends of its descents, H11–O13 forms, Si10–H11 breaks, O12–O13 breaks and H35 moves from N14 to O12.", "unstable_mode_per_cm": "667i", "that_mode_mostly_changes": ["H11–O13", "O12–O13"], "free_energy_at_25_C_kJ_per_mol": {"ωB97M-V": 108.8, "PBE0-D3(BJ)": 91.9, "r²SCAN-D4": 59.7, "LC-ωPBE-D3(BJ)": 131.4, "ωB97M-V in C-PCM": 115.6}, "energy_without_thermal_terms_by_ωB97M-V_kJ_per_mol": 47.7, "centre": "Si10", "centre's_charge": 0.58, "centre's_neighbours": [{"atoms": "Si10–H11", "group": "H, which leaves", "length_ang": 1.602, "bond_order": 0.56, "charge": -0.12}, {"atoms": "Si10–Si4", "group": "SiH(Si)(Si)", "length_ang": 2.406, "bond_order": 0.86, "charge": -0.03, "angle_from_the_leaving_atom": 89}, {"atoms": "Si10–Si8", "group": "SiH(Si)(Si)", "length_ang": 2.352, "bond_order": 0.94, "charge": -0.02, "angle_from_the_leaving_atom": 108}, {"atoms": "Si10–O13", "group": "O(O)", "length_ang": 1.762, "bond_order": 0.52, "charge": -0.57, "hydrogen_bonds_accepted": 1, "angle_from_the_leaving_atom": 61}, {"atoms": "Si10–H32", "group": "H", "length_ang": 1.507, "bond_order": 0.84, "charge": -0.19, "angle_from_the_leaving_atom": 143}], "other_changing_bonds": [{"atoms": "H11–O13", "length_ang": 1.709, "bond_order": 0.22}, {"atoms": "O12–O13", "length_ang": 1.715, "bond_order": 0.69}]}, {"point": "the products' complex", "molecules": "Si₁₀H₁₅O⁻ + NH₄⁺ + 4 H₂O", "free_energy_at_25_C_kJ_per_mol": {"ωB97M-V": -387.6, "PBE0-D3(BJ)": -391.4, "r²SCAN-D4": -391.4, "LC-ωPBE-D3(BJ)": -391.6, "ωB97M-V in C-PCM": -379.3}, "energy_without_thermal_terms_by_ωB97M-V_kJ_per_mol": -458.6, "centre": "Si10", "centre's_charge": 0.77, "centre's_neighbours": [{"atoms": "Si10–H11", "group": "H(O), which leaves", "length_ang": 2.775, "bond_order": 0, "charge": 0.37}, {"atoms": "Si10–Si4", "group": "SiH(Si)(Si)", "length_ang": 2.361, "bond_order": 0.92, "charge": -0.03}, {"atoms": "Si10–Si8", "group": "SiH(Si)(Si)", "length_ang": 2.361, "bond_order": 0.92, "charge": -0.03}, {"atoms": "Si10–O12", "group": "O", "length_ang": 1.619, "bond_order": 0.9, "charge": -1.02, "hydrogen_bonds_accepted": 2}, {"atoms": "Si10–H32", "group": "H", "length_ang": 1.501, "bond_order": 0.88, "charge": -0.18}]}], "barrier": {"at_25_C_kJ_per_mol": {"ωB97M-V": 108.8, "PBE0-D3(BJ)": 91.9, "r²SCAN-D4": 60.5, "LC-ωPBE-D3(BJ)": 131.4, "ωB97M-V in C-PCM": 115.6}, "range_over_the_methods_kJ_per_mol": 70.9, "that_range_as_percent_of_ωB97M-V's_barrier": 65, "by_ωB97M-V_it_runs": "from the separate reactants to saddle 2", "its_parts_by_ωB97M-V_kJ_per_mol": {"energy_in_a_vacuum": 54.4, "the_continuum": -6.7, "zero_point_energy": 3.1, "thermal_enthalpy": 0.7, "minus_T_times_entropy": 57.4}, "the_same_rise_by_the_structures'_B3LYP-D4_kJ_per_mol": 108.6}, "rates": [{"celsius": 25, "barrier_by_ωB97M-V_kJ_per_mol": 108.8, "log10_of_the_rate_per_second_with_1_mol_per_L_of_etchant_with_its_parts_together": {"ωB97M-V": -6.3, "PBE0-D3(BJ)": -3.3, "r²SCAN-D4": 2.2, "LC-ωPBE-D3(BJ)": -10.2, "ωB97M-V in C-PCM": -7.5}}, {"celsius": 80, "barrier_by_ωB97M-V_kJ_per_mol": 119.7, "log10_of_the_rate_per_second_with_1_mol_per_L_of_etchant_with_its_parts_together": {"ωB97M-V": -4.8, "PBE0-D3(BJ)": -2.3, "r²SCAN-D4": 2.3, "LC-ωPBE-D3(BJ)": -8.2, "ωB97M-V in C-PCM": -5.8}}], "net_reaction": {"about": "That bond's reaction with the neutral reagent, between separate molecules in the continuum with no explicit water, each at 1 mol/L but for water, which is pure. The path's own products may differ from these, as by taking up water. Against eight measured equilibria, ωB97M-V's net reactions are 28 kJ/mol (109%) too favourable for the four in which HF replaces a borate's OH, and 6 (47%) off on average for the rest.", "smiles": "OO + [SiH2]1[SiH]2[SiH2][SiH]3[SiH2][SiH]1[SiH2][SiH]([SiH2]2)[SiH2]3 >> O + O[SiH]1[SiH]2[SiH2][SiH]3[SiH2][SiH]([SiH2]2)[SiH2][SiH]1[SiH2]3", "free_energy_at_25_C_kJ_per_mol": {"ωB97M-V": -401.6, "PBE0-D3(BJ)": -395.0, "r²SCAN-D4": -397.4, "LC-ωPBE-D3(BJ)": -402.0, "CCSD(T)": -411.4, "ωB97M-V in C-PCM": -399.1}, "energy_without_thermal_terms_by_ωB97M-V_kJ_per_mol": -419.6}, "starts_in_the_search": 8912, "series": ["Si–H on cages cut from silicon, in which what changes is the site", "SiH–H on an edge of a ten-atom cage cut from silicon and capped with H, as on a (100) face with each etchant"], "structures_ang": {"the separate cluster": ["Si 2.608 -0.470 -0.555", "Si 1.339 -1.629 1.045", "Si -0.480 -2.666 -0.016", "Si -1.821 -1.046 -1.058", "Si -0.543 0.114 -2.649", "Si 1.279 1.159 -1.601", "Si 0.479 2.664 0.014", "Si -0.793 1.516 1.619", "Si 0.545 -0.113 2.651", "Si -2.605 0.468 0.556", "H 3.126 -1.426 -1.574", "H 3.776 0.179 0.103", "H 2.189 -2.660 1.708", "H -1.287 -3.418 0.986", "H 0.016 -3.638 -1.030", "H -2.979 -1.706 -1.727", "H -0.052 -0.833 -3.688", "H -1.392 1.138 -3.322", "H 2.089 1.896 -2.615", "H -0.364 3.701 -0.643", "H 1.624 3.352 0.674", "H -1.299 2.478 2.642", "H -0.253 -0.840 3.678", "H 1.694 0.539 3.339", "H -3.433 -0.253 1.562", "H -3.466 1.494 -0.097"], "the reactants' complex": ["Si -4.212 -1.540 0.461", "Si -3.422 0.496 1.321", "Si -1.866 1.419 -0.173", "Si -0.074 -0.061 -0.483", "Si -0.871 -2.100 -1.327", "Si -2.424 -3.033 0.165", "Si -1.380 -3.404 2.235", "Si -0.572 -1.373 3.093", "Si -2.365 0.114 3.382", "Si 0.971 -0.454 1.582", "H 2.116 -1.391 1.407", "O 4.304 1.819 -2.045", "O 3.800 1.284 -0.803", "N 3.450 -1.258 -1.482", "O 0.761 4.036 -1.991", "O 2.076 2.201 -3.515", "O 2.110 3.193 0.210", "H -4.893 -1.305 -0.843", "H -5.210 -2.130 1.397", "H -4.564 1.439 1.509", "H -2.522 1.695 -1.482", "H -1.361 2.714 0.363", "H 0.892 0.526 -1.450", "H -1.514 -1.882 -2.653", "H 0.269 -3.038 -1.522", "H -2.935 -4.326 -0.378", "H -0.253 -4.363 2.067", "H -2.352 -4.005 3.190", "H 0.097 -1.614 4.405", "H -3.340 -0.456 4.354", "H -1.867 1.403 3.939", "H 1.506 0.823 2.132", "H 3.475 1.970 -2.582", "H 3.641 0.287 -1.032", "H 4.309 -1.652 -1.871", "H 2.727 -1.361 -2.199", "H 3.177 -1.858 -0.701", "H 1.156 3.749 -1.128", "H -0.195 3.924 -1.889", "H 1.565 1.377 -3.494", "H 1.524 2.854 -3.012", "H 2.664 2.440 -0.110", "H 1.602 2.839 0.955"], "saddle 1": ["Si -4.673 -0.066 -0.316", "Si -3.700 -2.131 -0.861", "Si -2.056 -1.806 -2.502", "Si -0.393 -0.308 -1.782", "Si -1.446 1.727 -1.273", "Si -3.016 1.413 0.443", "Si -1.924 0.489 2.302", "Si -0.939 -1.559 1.710", "Si -2.650 -3.015 1.040", "Si 0.757 -1.123 0.089", "H 1.543 -0.135 0.865", "O 3.116 -1.060 -2.450", "O 2.750 -0.407 -1.198", "N 1.970 2.653 1.144", "O 3.813 1.002 2.475", "O 4.644 -0.721 0.544", "O 2.579 2.146 -1.524", "H -5.355 0.508 -1.511", "H -5.706 -0.259 0.741", "H -4.748 -3.063 -1.372", "H -1.437 -3.119 -2.847", "H -2.682 -1.273 -3.746", "H 0.511 -0.089 -2.951", "H -2.130 2.250 -2.490", "H -0.445 2.745 -0.852", "H -3.640 2.723 0.797", "H -2.888 0.351 3.431", "H -0.862 1.442 2.745", "H -0.323 -2.123 2.953", "H -2.092 -4.357 0.708", "H -3.653 -3.212 2.126", "H 1.414 -2.440 -0.105", "H 2.336 -0.897 -3.009", "H 1.018 2.338 1.357", "H 2.167 2.525 0.115", "H 2.658 2.079 1.691", "H 2.059 3.642 1.397", "H 4.601 1.450 2.817", "H 4.151 0.360 1.794", "H 3.919 -0.649 -0.167", "H 4.611 -1.639 0.851", "H 3.465 2.476 -1.733", "H 2.678 1.131 -1.446"], "intermediate 1": ["Si 2.553 -2.729 2.997", "Si 2.410 -2.922 0.661", "Si 3.742 -1.274 -0.342", "Si 2.873 0.829 0.241", "Si 3.328 1.001 2.538", "Si 1.974 -0.552 3.656", "Si -0.234 -0.132 2.990", "Si -0.533 -0.378 0.673", "Si 0.190 -2.516 0.026", "Si 0.556 1.321 -0.569", "H 0.659 2.712 -0.038", "O -1.188 1.700 -1.256", "O -1.173 2.852 -2.152", "N -3.638 2.028 -0.085", "O -1.180 1.536 -4.573", "O -2.320 -0.251 -2.773", "O -4.796 -0.092 -1.562", "H 3.942 -3.036 3.444", "H 1.652 -3.721 3.652", "H 2.810 -4.302 0.253", "H 5.167 -1.491 0.054", "H 3.686 -1.484 -1.820", "H 3.817 1.811 -0.405", "H 2.981 2.360 3.055", "H 4.757 0.769 2.907", "H 2.083 -0.436 5.142", "H -0.625 1.248 3.401", "H -1.162 -1.068 3.688", "H -2.016 -0.389 0.470", "H -0.706 -3.538 0.643", "H 0.049 -2.657 -1.453", "H 1.038 1.096 -1.966", "H -2.648 1.960 -0.448", "H -1.116 2.429 -3.048", "H -4.025 2.957 -0.279", "H -3.653 1.863 0.927", "H -1.866 -1.096 -2.627", "H -1.571 0.743 -4.142", "H -0.294 1.259 -4.852", "H -3.964 -0.232 -2.077", "H -1.882 0.396 -2.156", "H -4.205 1.296 -0.572", "H -5.470 0.132 -2.222"], "saddle 2": ["Si -2.060 -3.421 -2.247", "Si -0.197 -2.290 -3.121", "Si 1.747 -3.043 -2.045", "Si 1.586 -2.591 0.251", "Si -0.233 -3.821 1.088", "Si -2.209 -3.069 0.070", "Si -2.439 -0.769 0.473", "Si -0.587 0.389 -0.379", "Si -0.437 0.002 -2.687", "Si 1.373 -0.248 0.753", "H 2.615 0.052 -0.213", "O 1.814 2.252 2.273", "O 2.321 1.216 1.003", "N 0.726 4.361 0.862", "O 2.192 2.990 -1.191", "O -0.706 1.922 3.273", "O -1.961 3.724 1.631", "H -1.940 -4.880 -2.528", "H -3.303 -2.941 -2.916", "H -0.117 -2.530 -4.593", "H 1.932 -4.498 -2.317", "H 2.924 -2.340 -2.635", "H 2.822 -3.146 0.892", "H -0.084 -5.287 0.851", "H -0.350 -3.632 2.563", "H -3.393 -3.806 0.605", "H -3.703 -0.276 -0.147", "H -2.547 -0.528 1.942", "H -0.838 1.849 -0.197", "H -1.652 0.520 -3.382", "H 0.732 0.745 -3.243", "H 1.002 -0.441 2.201", "H 2.592 2.170 2.849", "H 1.000 4.094 -0.099", "H 1.234 3.705 1.504", "H 0.993 5.332 1.046", "H -0.298 4.234 1.011", "H 1.908 2.493 -1.973", "H 2.291 2.311 -0.483", "H -0.995 1.002 3.175", "H 0.228 1.937 2.941", "H -1.593 3.021 2.224", "H -2.392 3.237 0.912"], "the products' complex": ["Si -3.154 3.034 -1.091", "Si -0.873 2.558 -1.379", "Si 0.160 2.558 0.731", "Si -0.786 0.887 2.079", "Si -3.066 1.376 2.357", "Si -4.141 1.397 0.271", "Si -3.885 -0.705 -0.740", "Si -1.604 -1.192 -1.011", "Si -0.673 0.453 -2.401", "Si -0.479 -1.223 1.065", "H 1.445 -2.871 -0.067", "O 1.088 -1.586 0.889", "O 1.716 -3.613 -0.690", "N 2.916 -0.256 -0.625", "O 2.778 -1.191 2.875", "O 4.924 -0.307 1.440", "O 2.942 -2.256 -2.708", "H -3.837 3.067 -2.415", "H -3.317 4.377 -0.466", "H -0.255 3.605 -2.246", "H 1.622 2.318 0.569", "H -0.001 3.903 1.353", "H -0.119 0.923 3.417", "H -3.707 0.355 3.234", "H -3.237 2.701 3.020", "H -5.591 1.701 0.451", "H -4.535 -1.744 0.108", "H -4.580 -0.711 -2.059", "H -1.476 -2.518 -1.692", "H -1.366 0.487 -3.721", "H 0.762 0.155 -2.666", "H -1.207 -2.214 1.925", "H 2.132 -0.686 -0.052", "H 0.891 -4.068 -0.916", "H 3.770 -0.235 -0.034", "H 2.672 0.696 -0.910", "H 3.060 -0.848 -1.465", "H 2.101 -1.346 2.145", "H 2.398 -0.491 3.426", "H 4.204 -0.643 2.034", "H 5.575 -1.024 1.402", "H 2.286 -2.009 -3.378", "H 2.445 -2.812 -2.054"]}, "run_times": ["search by a learned potential (OrbMol-v2) plus a model of solvation (43 atoms): 1,212 s on 32 vCPUs (Intel Xeon).", "convergence of saddles, with the descents to their ends, by B3LYP-D4 in C-PCM water, in PySCF, 2 runs (43 atoms): 1,859 to 2,569 s each on 32 vCPUs (AMD EPYC).", "relaxation of the lowest candidates by B3LYP-D4 in C-PCM water, in PySCF, 3 runs (43 atoms): 1,537 to 2,409 s each on 32 vCPUs (AMD EPYC, Intel Xeon).", "vibrations by B3LYP-D4 in C-PCM water, in PySCF, 17 runs (26 to 43 atoms): 543 to 2,644 s each on 32 vCPUs (AMD EPYC, Intel Xeon).", "search by a learned potential (OrbMol-v2) plus a model of solvation, 3 runs (17 to 27 atoms): 37 to 508 s each on 16 vCPUs (AMD EPYC).", "relaxation of the lowest candidates by B3LYP-D4 in C-PCM water, in PySCF, 2 runs (26 to 27 atoms): 52 to 231 s each on 16 vCPUs (AMD EPYC).", "relaxation of the lowest candidates by B3LYP-D4 in C-PCM water, in PySCF, 3 runs (3 to 17 atoms): 17 to 174 s each on 4 vCPUs (AMD EPYC).", "vibrations by B3LYP-D4 in C-PCM water, in PySCF (17 atoms): 131 s on 16 vCPUs (Intel Xeon).", "search by a learned potential (OrbMol-v2) plus a model of solvation, 2 runs (3 to 4 atoms): 10 to 60 s each on 4 vCPUs (AMD EPYC).", "vibrations by B3LYP-D4 in C-PCM water, in PySCF, 2 runs (3 to 4 atoms): 7 to 13 s each on 4 vCPUs (AMD EPYC).", "def2-TZVPD single points in PySCF, in four functionals in SMD water, and in ωB97M-V also in C-PCM and a vacuum, 5 runs (43 atoms): 1,197 to 1,530 s each on 16 vCPUs (AMD EPYC, Intel Xeon).", "def2-TZVPD single points in PySCF, in four functionals in SMD water, and in ωB97M-V also in C-PCM and a vacuum, 4 runs (3 to 26 atoms): 18 to 874 s each on 4 vCPUs (AMD EPYC).", "def2-TZVPD single points in PySCF, in four functionals in SMD water, and in ωB97M-V also in C-PCM and a vacuum (27 atoms): 688 s on 8 vCPUs (AMD EPYC)."]}